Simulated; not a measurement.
{"series": "Core levels after adsorption of compounds of B on bare Rh(111)", "what_changes": "the ligands", "about": "These values are gathered from the members' own records, and the series may have further members that aren't given here. A pair of members is compared in the methods that have both. The methods disagree on it if two put it in opposite orders, each by more than any stated margin, and it's otherwise too close to tell if one is within that margin. Signs are counted likewise. A percentage is null where the mean size is within the margin. Agreement between methods doesn't show that they're right.", "quantities": [{"quantity": "B 1s binding energy from the Fermi level, in eV", "methods_and_checks": ["Plane-wave PAW DFT in VASP 6.6.1, as the difference of total energies with and without a core hole, corrected on a surface for the hole's periodic images. Each functional takes the same structure, which r²SCAN+rVV10 in our DFT code relaxed, mostly from a learned potential's proposal. Each element's binding energies are tied to one measured line, so the functionals' agreement on their size shows little, and it's their changes between members that test them. The runs have a frozen core, and on our test molecules r²SCAN's 2p shifts of Al, Si, P and S were on average 6 to 7% larger than all-electron PySCF's, by up to 0.6 eV, and some metals' were off by as large a share or more. A small shift whose initial- and final-state parts nearly cancel can be off by a larger one. A member with unlike atoms of an element gives the sort that its note names. Unless the quantity names an element, that atom can be of another element from one member to the next, as the one that binds comes first. Outside metals each face has its own zero, its vacuum level, so a change of binding energy between faces includes that of their potentials, and spectra wouldn't show it as it stands. Members can differ in their site and coverage, and their own records have the known errors."], "members": [{"member": "BH3", "note": "1s of B in BH3, bonded to 3 H, and to 3 Rh of the surface; its sort is unchecked against measurements", "r²SCAN": 188.83, "RPBE": 189.19, "PBEsol": 189.08}, {"member": "BCl3", "note": "1s of B in BCl3, bonded to 3 Cl, and to Rh of the surface; its sort is unchecked against measurements", "r²SCAN": 190.91, "RPBE": 191.21, "PBEsol": 191.14}, {"member": "BMe3", "note": "1s of B in BMe3, bonded to 3 C, and to 3 Rh of the surface; its sort is unchecked against measurements", "r²SCAN": 188.74, "RPBE": 189.06, "PBEsol": 188.99}], "agreement": {"margin": 0.1, "all methods": {"on_each_member's_sign": {"agree": 3, "disagree": 0}, "on_each_pair's_order": {"agree": 2, "disagree": 0, "too_close_to_tell": 1}}, "RPBE against r²SCAN": {"on_each_member's_sign": {"agree": 3, "disagree": 0}, "on_each_pair's_order": {"agree": 2, "disagree": 0, "too_close_to_tell": 1}, "mean_difference": 0.327, "mean_absolute_difference_as_percent_of_the_mean_size": 0.2, "mean_absolute_difference_in_changes_between_members_as_percent_of_their_mean_size": 2.8}, "PBEsol against r²SCAN": {"on_each_member's_sign": {"agree": 3, "disagree": 0}, "on_each_pair's_order": {"agree": 2, "disagree": 0, "too_close_to_tell": 1}, "mean_difference": 0.243, "mean_absolute_difference_as_percent_of_the_mean_size": 0.1, "mean_absolute_difference_in_changes_between_members_as_percent_of_their_mean_size": 0.9}}}, {"quantity": "shift of the named atom's line from the free molecule's, in eV", "methods_and_checks": ["Plane-wave PAW DFT in VASP 6.6.1, as the difference of total energies with and without a core hole, corrected on a surface for the hole's periodic images. Each functional takes the same structure, which r²SCAN+rVV10 in our DFT code relaxed, mostly from a learned potential's proposal. Each element's binding energies are tied to one measured line, so the functionals' agreement on their size shows little, and it's their changes between members that test them. The runs have a frozen core, and on our test molecules r²SCAN's 2p shifts of Al, Si, P and S were on average 6 to 7% larger than all-electron PySCF's, by up to 0.6 eV, and some metals' were off by as large a share or more. A small shift whose initial- and final-state parts nearly cancel can be off by a larger one. A member with unlike atoms of an element gives the sort that its note names. Unless the quantity names an element, that atom can be of another element from one member to the next, as the one that binds comes first. Outside metals each face has its own zero, its vacuum level, so a change of binding energy between faces includes that of their potentials, and spectra wouldn't show it as it stands. Members can differ in their site and coverage, and their own records have the known errors."], "members": [{"member": "BH3", "note": "1s of B in BH3, bonded to 3 H, and to 3 Rh of the surface; counted from free BH3's B bonded to 3 H; its sort is unchecked against measurements", "r²SCAN": -3.87, "RPBE": -4.06, "PBEsol": -3.82}, {"member": "BCl3", "note": "1s of B in BCl3, bonded to 3 Cl, and to Rh of the surface; counted from free BCl3's B bonded to 3 Cl; its sort is unchecked against measurements", "r²SCAN": -3.94, "RPBE": -3.81, "PBEsol": -3.55}, {"member": "BMe3", "note": "1s of B in BMe3, bonded to 3 C, and to 3 Rh of the surface; counted from free BMe3's B bonded to 3 C; its sort is unchecked against measurements", "r²SCAN": -2.04, "RPBE": -2.14, "PBEsol": -1.88}], "agreement": {"margin": 0.1, "all methods": {"on_each_member's_sign": {"agree": 3, "disagree": 0}, "on_each_pair's_order": {"agree": 2, "disagree": 0, "too_close_to_tell": 1}}, "RPBE against r²SCAN": {"on_each_member's_sign": {"agree": 3, "disagree": 0}, "on_each_pair's_order": {"agree": 2, "disagree": 0, "too_close_to_tell": 1}, "mean_difference": -0.0533, "mean_absolute_difference_as_percent_of_the_mean_size": 4.3, "mean_absolute_difference_in_changes_between_members_as_percent_of_their_mean_size": 16.8}, "PBEsol against r²SCAN": {"on_each_member's_sign": {"agree": 3, "disagree": 0}, "on_each_pair's_order": {"agree": 2, "disagree": 0, "too_close_to_tell": 1}, "mean_difference": 0.2, "mean_absolute_difference_as_percent_of_the_mean_size": 6.1, "mean_absolute_difference_in_changes_between_members_as_percent_of_their_mean_size": 17.9}}}, {"quantity": "shift from the substrate's own line, of a surface atom that the species has changed, in eV", "methods_and_checks": ["Plane-wave PAW DFT in VASP 6.6.1, as the difference of total energies with and without a core hole, corrected on a surface for the hole's periodic images. Each functional takes the same structure, which r²SCAN+rVV10 in our DFT code relaxed, mostly from a learned potential's proposal. Each element's binding energies are tied to one measured line, so the functionals' agreement on their size shows little, and it's their changes between members that test them. The runs have a frozen core, and on our test molecules r²SCAN's 2p shifts of Al, Si, P and S were on average 6 to 7% larger than all-electron PySCF's, by up to 0.6 eV, and some metals' were off by as large a share or more. A small shift whose initial- and final-state parts nearly cancel can be off by a larger one. A member with unlike atoms of an element gives the sort that its note names. Unless the quantity names an element, that atom can be of another element from one member to the next, as the one that binds comes first. Outside metals each face has its own zero, its vacuum level, so a change of binding energy between faces includes that of their potentials, and spectra wouldn't show it as it stands. Members can differ in their site and coverage, and their own records have the known errors."], "members": [{"member": "BH3", "note": "3d5/2 of surface Rh bonded to H and 9 Rh, and to B of the species; its sort is unchecked against measurements", "r²SCAN": -0.03, "RPBE": -0.07, "PBEsol": -0.08}, {"member": "BCl3", "note": "3d5/2 of surface Rh bonded to 9 Rh, and to B of the species; its sort is unchecked against measurements", "r²SCAN": -0.17, "RPBE": -0.19, "PBEsol": -0.22}, {"member": "BMe3", "note": "3d5/2 of surface Rh bonded to H and 9 Rh, and to C and B of the species; its sort is unchecked against measurements", "r²SCAN": -0.19, "RPBE": -0.21, "PBEsol": -0.21}], "agreement": {"margin": 0.1, "all methods": {"on_each_member's_sign": {"agree": 2, "disagree": 0, "too_close_to_tell": 1}, "on_each_pair's_order": {"agree": 2, "disagree": 0, "too_close_to_tell": 1}}, "RPBE against r²SCAN": {"on_each_member's_sign": {"agree": 2, "disagree": 0, "too_close_to_tell": 1}, "on_each_pair's_order": {"agree": 2, "disagree": 0, "too_close_to_tell": 1}, "mean_difference": -0.0267, "mean_absolute_difference_as_percent_of_the_mean_size": 20.5, "mean_absolute_difference_in_changes_between_members_as_percent_of_their_mean_size": 12.5}, "PBEsol against r²SCAN": {"on_each_member's_sign": {"agree": 2, "disagree": 0, "too_close_to_tell": 1}, "on_each_pair's_order": {"agree": 2, "disagree": 0, "too_close_to_tell": 1}, "mean_difference": -0.04, "mean_absolute_difference_as_percent_of_the_mean_size": 30.8, "mean_absolute_difference_in_changes_between_members_as_percent_of_their_mean_size": 18.8}}}]}